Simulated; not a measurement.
{"formula": "TiNbRu", "space_group": "Cmcm", "property": "relaxed structure and formation energy", "method": {"name": "r²SCAN", "program": "dft", "known_error": "On alloys and other crystals with few anions or none in our tests, it missed measured formation enthalpies by 0.05 eV per atom and volumes by 1.5% on average. Its competing phases and elements may have used any of our builds. Put on one zero, their energies agreed within 0.13 meV per atom in nine of ten, but about one magnetic run in fifty ended in another state."}, "notes": ["A learned potential took the relaxation's first steps, and DFT finished it. No distortion of lower symmetry was looked for, except any that an order of spins or orbitals brings, so the crystal may be unstable against one.", "The hull is built from a list of measured and predicted phases of these elements, in the same method. Most of those were relaxed by a learned potential and then loosely by DFT, which in a few left the potential's cell as it was.", "In our tests the cohesive energies of 22 transition metals missed by 0.4 eV per atom on average, and a compound carries its elements' errors in proportion.", "The states at the Fermi level are averaged over about 0.1 eV.", "The formation energy is relative to ω-Ti (lower in r²SCAN than its usual form), bcc Nb and hcp Ru.", "Our list of phases has no other structure of this formula, so none was compared."], "values": {"formation_energy_eV_per_atom": -0.525, "energy_above_hull_meV_per_atom": 34, "cohesive_energy_eV_per_atom": 6.33, "band_gap_eV": 0.0, "states_at_fermi_level_per_eV_per_atom": 0.41, "unenhanced_sommerfeld_coefficient_mJ_per_K2_per_mol_of_atoms": 0.96, "density_g_per_cm3": 8.53, "volume_Å3_per_atom": 15.69, "magnetic_order": "none", "dimensions_of_bonding": 3, "is_polar": false, "nearest_neighbours_Å": {"Ti–Ru": 2.66, "Nb–Nb": 2.71}, "neighbours": {"Ti": "6 Ru (2 at 2.66 and 4 at 2.70 Å), 4 Nb (2 at 2.89 and 2 at 3.17 Å) and 4 Ti (2 at 3.04 and 2 at 3.14 Å)", "Nb": "6 Nb (4 at 2.71 and 2 at 3.14 Å), 4 Ru (2 at 2.74 and 2 at 3.24 Å) and 4 Ti (2 at 2.89 and 2 at 3.17 Å)", "Ru": "6 Ti (2 at 2.66 and 4 at 2.70 Å), 4 Nb (2 at 2.74 and 2 at 3.24 Å) and 4 Ru (2 at 3.11 and 2 at 3.14 Å)"}, "lowest_mixture_of_other_formulas": [{"formula": "TiRu", "space_group": "Pm-3m", "share_of_atoms": 0.667, "formation_energy_eV_per_atom": -0.839, "structure_is_from": "the Materials Project"}, {"formula": "Nb", "share_of_atoms": 0.333}], "energy_above_that_mixture_meV_per_atom": 34}, "structure": {"cell": {"a": 3.139, "b": 13.642, "c": 4.397}, "sites": [["Ti", "4c", 0, 0.077, 0.25], ["Nb", "4c", 0, 0.7552, 0.25], ["Ru", "4c", 0, 0.4195, 0.25]], "relaxed_in": "r²SCAN", "before_relaxation": {"source": "a calculated one from the Alexandria database", "space_group": "Cmcm", "cell": {"a": 3.145, "b": 13.695, "c": 4.434}, "sites": [["Ti", "4c", 0, 0.0771, 0.25], ["Nb", "4c", 0, 0.7541, 0.25], ["Ru", "4c", 0, 0.4194, 0.25]]}}, "notes_on_the_results": {"notes": ["No lower state came from starting with parallel spins."]}, "run_times": {"relaxation_and_ground_state": ["The learned potential PET-MAD, first guess at the structure, which DFT may not use (6 atoms): 14 s on 4 vCPUs (Intel Xeon).", "r²SCAN single point, 5 runs (6 atoms): from 7 s (360 k-points, light settings) to 17 s (972 k-points) on 4 vCPUs (AMD EPYC), summing to 61 s.", "r²SCAN relaxation (6 atoms, 450 k-points, 7 steps): 21 s on 4 vCPUs (AMD EPYC).", "r²SCAN relaxation (6 atoms, 972 k-points, 4 steps): 12 s on 16 vCPUs (AMD EPYC).", "r²SCAN single point with band energies (6 atoms, 450 k-points, bands at 375 k-points): 8 s on 16 vCPUs (AMD EPYC).", "Together these used 12 vCPU-minutes."]}}